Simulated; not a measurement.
{"formula": "NaAlUO5", "space_group": "C2/c", "property": "refractive index and optical absorption", "method": {"name": "r²SCAN by independent particles, moved to HSE06's gap, without excitons, local fields, phonons or spin–orbit coupling", "program": "dft", "known_error": "In our tests on 54 crystals with direct gaps over 1.2 eV, it missed the refractive index measured below the gap by 3% on average, while Abbe numbers were about a quarter too high, and absorption near the edge was often only half the measured."}, "notes": ["The onsets share the error of HSE06's gap. In our three tests on gaps that end in an empty f level, HSE06 without spin–orbit coupling lay 0 to 1.1 eV above the measured optical gap.", "Coordinates of k are in the reciprocal axes of the conventional cell.", "The remaining notes are on the crystal's structure and ground state.", "Where empty 5f levels set the gap, that in r²SCAN can be far narrower than a hybrid functional's, and we haven't tested it against measurement.", "With spin–orbit coupling a gap in r²SCAN is usually too narrow, so it needn't be nearer the real one than the gap without."], "caution": "Some of these results are doubtful; see the notes after them.", "values": {"refractive_index_at_long_wavelengths": 1.88, "electronic_permittivity": 3.55, "refractive_index_at_589_nm": 1.93, "refractive_index_at_589_nm_by_polarisation": {"along b": 1.91, "at 9° from a": 1.92, "nearly perpendicular to the ab plane": 1.97}, "birefringence_at_long_wavelengths": 0.052, "birefringence_at_589_nm": 0.065, "abbe_number": 25, "onset_of_direct_absorption_at_1_per_μm_eV": 4.34, "onset_above_band_gap_eV": 0.43, "onset_of_direct_absorption_at_10_per_μm_eV": 4.6, "direct_absorption_at_589_nm_per_μm": 0, "efficiency_of_an_ideal_solar_cell_0.5_μm_thick_by_direct_absorption_percent": 0.0}, "structure": {"cell": {"a": 6.983, "b": 9.152, "c": 7.847, "beta": 115.26}, "sites": [["Na", "4e", 0, 0.3373, 0.25], ["Al", "4e", 0, 0.6852, 0.25], ["U", "4a", 0, 0, 0], ["O", "4e", 0, 0.0843, 0.25], ["O", "8f", 0.1038, 0.2013, 0.6277], ["O", "8f", 0.1905, 0.4352, 0.907]], "relaxed_in": "r²SCAN", "starting_structure": "a calculated one from the Alexandria database"}, "ground_state": {"method": "r²SCAN", "program": "dft", "energy_above_hull_meV_per_atom": 70, "magnetic_order": "none"}, "notes_on_the_results": {"notes": ["Every transition is moved up by 1.63 eV, which makes the least direct gap 3.92 eV, as in HSE06. That is also its band gap, to within 0.02 eV.", "The transition across r²SCAN's least direct gap, at a point near k = (0.22, 0, 0.02), is forbidden or nearly so: its Kane energy 2|p|²/m is under 0.01 eV. No transition at that point up to 3.0 eV higher has a mean Kane energy of 1 eV.", "Direct absorption that is under 1 per μm, but can still matter in a thick piece, begins at the least direct gap of 3.92 eV.", "Some polarisation reaches 1 per μm at 4.32 eV, and at 4.42 eV all of them do, a spread of 0.10 eV. The first polarisation lies along b and the last nearly perpendicular to the bc plane, 90° apart.", "Up to 11 eV, the mean ε₂, smoothed by 0.1 eV, has peaks of 3.3 at 5.0 eV and 3.9 at 8.0 eV.", "With an empty 5f shell, the real absorption can begin far under HSE06's gap. UO₃'s begins about 1 eV under it (Wei et al., Chem. Sci. 16, 6744, 2025), and uranyl salts absorb from 2.5 eV (Skrodzki et al., Sci. Rep. 8, 11629, 2018), though our HSE06 gives UO₂F₂ a gap of 5.0 eV. If p, d or f levels of uranium form a band edge, spin–orbit coupling mixes them, which can brighten a weak or forbidden transition, though not one that parity forbids, and can shrink the spread between polarisations. r²SCAN misplaces the f levels of uranium, so the transitions from or to them are unreliable.", "Spin–orbit coupling, which is left out, narrows the least direct gap by 0.40 eV, and may move the onsets by as much."]}, "run_times": {"this_property": ["HSE06 single point with band energies (16 atoms, 45 k-points, bands at 8 k-points): 3.6 min on 16 vCPUs (Intel Xeon).", "r²SCAN single point with independent-particle optics (16 atoms, 84 k-points, 129 bands, k·p interpolation between the k-points): 1.9 min on 4 vCPUs (Intel Xeon).", "r²SCAN single point with independent-particle optics (16 atoms, 84 k-points, 1 k-point for the optics, 48 empty bands): 36 s on 4 vCPUs (Intel Xeon).", "Together these used 67 vCPU-minutes."]}}